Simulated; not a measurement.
{"property": "adsorption energy", "adsorbate": "MoO2Cl2", "adsorbate_name": "dichlorodioxomolybdenum", "adsorbate_formula": "Cl2MoO2", "surface": "W(110), with half a layer of O in threefold hollows (2×1)", "series": ["Adsorption of compounds of Mo on W(110), with half a layer of O in threefold hollows (2×1), changing the ligands", "Adsorption of MoO2Cl2 on metals with adsorbed O, changing the metal, with its usual cover of O"], "definition": "The energy of the slab with one adsorbate, less those of the relaxed clean slab and the free adsorbate, so that a negative one means binding. It has no zero-point, thermal or spin–orbit term.", "method": "Plane-wave PAW DFT, with a dipole correction and Gaussian smearing of 0.2 eV, extrapolated to none. r²SCAN+rVV10 relaxed the slabs at a cutoff of 570 eV with a Γ-centred 3×3 mesh. rev-vdW-DF2 and vdW-DF2 each relaxed the lowest structure and its references again, with no search of its own (so a looser form may be lower in it) and with the slab scaled to its own lattice, at 510 eV (570 for vdW-DF2). The free adsorbate is in a box, at Γ with 0.01 eV of smearing. The DFT code's cutoffs are the middle of a smooth edge, and its single points have its search for lower electronic states. The slab's runs have no spin, and that with the adsorbate was tested for a magnetic state.", "slab": "The slab was cut from the bulk crystal, with 4 atomic layers. The lowest 2 are held at the bulk's places. Its cell has 64 W and 8 O, and one adsorbate on one side, which is 0.88 per nm².", "search": "The learned potential PET-MAD with D3 and another learned potential proposed poses from 208 starts and 48 further moves. DFT took a few steps in 13 trials, and went on to relax 5. The search was for the whole molecule, and didn't look for its reactions, whose products may lie much lower. Starts were put in contact, so a barrier may lie between the gas and a structure here.", "known_errors": "This sort of face wasn't checked against measurements. On others r²SCAN+rVV10 mostly bound small adsorbates too strongly, with mean errors of 23% for atoms, radicals and CO on bare metals, 31% for other molecules there and 41% on bare conducting compounds. Against the RPA on its own structures, on Cu, Ru, Mo and TiN, r²SCAN+rVV10 bound molecules more strongly by 0.42 eV on average (44%, in 38 cases), and atoms and radicals by 0.45 eV (12%, in 17). rev-vdW-DF2 did so by 21% and 13%. In 70 random cases, two searches that were at least as thorough as this one differed by over 0.05 eV in five (by up to 1.2 eV, or about 50%), and in a sixth only one of them found a minimum with the molecule whole. So a lower structure is missed in a few per cent or more. In 25 cases, 1.3 to 2 times the area moved the energy by 0.02 eV on average (1%), and 0.19 at most. On ten metallic faces two more held layers moved CO's and O's energies by 0.06 eV on average (2%), and by 0.13 at most.", "doubts": ["Some of these results are doubtful; see the notes after them."], "adsorption_energy_eV": {"r²SCAN+rVV10": -2.41, "rev-vdW-DF2": -1.98, "vdW-DF2": -1.48}, "agreement": "The 3 functionals agree on the sign. They span 0.93 eV, or 39% of r²SCAN+rVV10's value.", "lower_product_from_another_start": {"about": "So in r²SCAN+rVV10 the whole adsorbate is at best metastable. The barrier to this wasn't calculated and may be high, and other products may lie lower.", "binding": "It is split into ClMoO2 (bonded to the surface's W) and Cl (bonded to the surface's W). Within the adsorbate 1 Mo–Cl bond opened.", "energy_from_the_same_zero_eV": {"r²SCAN+rVV10": -2.81, "rev-vdW-DF2": -2.33, "vdW-DF2": null}, "why_null": {"vdW-DF2": "It didn't keep this form in that functional. It is split into ClMoO (bonded to the surface's O and W), O (bonded to the surface's W) and Cl (bonded to the surface's W). Within the adsorbate 1 Mo–O and 1 Mo–Cl bonds opened."}}, "in_r²SCAN+rVV10": {"geometry": {"about": "A bond here is a distance within 0.4 Å of the sum of two covalent radii, or 0.3 Å with H.", "binding": "Its Mo is bonded to 1 O and 1 W of the surface; 1 of its O is bonded to 3 W of the surface; 1 of its O is bonded to 1 W of the surface.", "bonds_to_the_surface": {"adsorbate Mo (which had bonds to 2 Cl and 2 O) to surface W (which had 1 O among its neighbours)": {"ang": [2.65], "bond_index_ICOBI": [0.43]}, "adsorbate O (which had bonds to 1 Mo) to surface W (which had 1 O among its neighbours)": {"ang": [2.04, 2.17, 2.23], "bond_index_ICOBI": [0.47, 0.37, 0.31]}, "adsorbate Mo (which had bonds to 2 Cl and 2 O) to surface O (which had bonds to 3 W)": {"ang": [2.14], "bond_index_ICOBI": [0.41]}, "adsorbate O (which had bonds to 1 Mo) to surface W (which had 2 O among its neighbours)": {"ang": [2.23], "bond_index_ICOBI": [0.31]}}, "height_of_its_lowest_O_over_the_outermost_O_ang": 0.17, "its_most_changed_bonds_free_and_adsorbed_ang": {"Mo–O": [[1.675, 2.11], [1.675, 1.786]], "Mo–Cl": [[2.249, 2.27], [2.249, 2.262]]}, "largest_move_in_the_slab_but_for_H_ang": {"W": 0.14}, "shortest_distance_to_its_periodic_images_ang": 7.64}, "parts_of_the_energy_eV": {"straining_the_slab": 0.48, "straining_the_adsorbate": 4.05, "joining_the_two_in_those_shapes": -6.94}, "rVV10's_term_within_the_whole_eV": -0.66, "bader_charges_e": {"net_on_the_adsorbate's_atoms": -0.94, "at_its_closest_bonds_before_and_after": {"adsorbate Mo (which had bonds to 2 Cl and 2 O)": [2.46, 2.08], "surface O (which had bonds to 3 W)": [-1.14, -1.18], "surface W (which had 2 O among its neighbours)": [0.64, 0.89], "adsorbate O (which had bonds to 1 Mo)": [-0.75, -1.15]}}, "dipole_of_the_free_adsorbate_debye": 1.22, "work_function_clean_and_covered_eV": [5.13, 5.58], "d_band_centre_of_the_clean_site_from_the_fermi_level_eV": {"W": -0.18}, "vibrations": {"about": "Harmonic and unscaled. The slab is fixed but for atoms bonded to the adsorbate (unless 6.5 or more times as heavy as their partner), so some modes are partly the slab's. The zero-point change is with all of it fixed. The adsorbed list has only modes with over 12% of their kinetic energy on the adsorbate, so it may lack the Mo–O stretching against the surface, in which mostly the slab's lighter atom moves. Modes against the surface are rough, and those under 100 cm⁻¹ aren't listed.", "free_per_cm": [1036, 1007, 458, 440, 344, 240, 207, 177, 117], "adsorbed_per_cm": [702, 564, 436, 416, 406, 370, 346, 310, 237, 207, 176, 165, 145, 131, 131, 114], "change_of_zero_point_energy_on_adsorption_eV": 0.01}, "other_relaxed_structures": [{"binding": "1 of its O is bonded to 3 W of the surface; its Mo is bonded to 1 O of the surface.", "closest_bonds": ["adsorbate O (which had bonds to 1 Mo) to surface W (which had 1 O among its neighbours), 2.04 Å", "adsorbate O (which had bonds to 1 Mo) to surface W (which had 1 O among its neighbours), 2.15 Å"], "energy_from_the_same_zero_eV": -2.36}, {"binding": "1 of its O is bonded to 3 W of the surface; its Mo is bonded to 1 O of the surface; 2 of its Cl are each bonded to 1 W of the surface. Within the slab 2 W–O bonds opened and 2 W–O bonds formed.", "closest_bonds": ["adsorbate O (which had bonds to 1 Mo) to surface W (which had 2 O among its neighbours), 2.08 Å", "adsorbate O (which had bonds to 1 Mo) to surface W (which had 1 O among its neighbours), 2.14 Å"], "energy_from_the_same_zero_eV": -2.21}], "structure": {"about": "In Å, from the slab's nearest atom, with z along the outward normal.", "cell_ang": [[10.951, 0.0, 0.0], [-3.65, 10.325, 0.0], [0.0, 0.0, 29.0]], "adsorbate": ["Mo 0.16 -0.46 2.60", "O -0.05 -2.18 2.18", "O -1.12 0.81 1.50", "Cl 1.86 -0.32 4.10", "Cl -1.45 -0.18 4.16"], "nearest_atoms_of_the_slab": ["W 0.00 0.00 0.00", "O 1.42 0.79 1.40", "W 0.87 -2.56 0.25", "W -2.68 -0.07 0.17", "W -0.99 2.60 0.17", "O 2.42 -1.71 1.35", "W -1.77 -2.67 0.17", "O -4.07 0.88 1.31", "O 0.52 3.44 1.33", "O -2.26 -4.33 1.31", "O -3.14 -1.75 1.32", "W -3.61 2.52 0.15", "W 2.83 -0.08 0.15", "W -1.78 1.25 -2.08", "W 1.88 2.49 0.16", "W -0.84 -5.24 0.17"]}}, "as_the_other_functionals_relaxed_it": {"rev-vdW-DF2": {"lattice_longer_by_percent": 0.3, "bond_from_its_Mo_to_W_ang": 2.67}, "vdW-DF2": {"lattice_longer_by_percent": 2.7, "binding": "1 of its O is bonded to 3 W of the surface; its Mo is bonded to 1 O of the surface.", "bond_from_its_O_to_W_ang": 2.11}}, "orbital_levels_from_the_vacuum_eV": {"about": "An empty level within 1.2 eV of the vacuum is left out.", "r²SCAN+rVV10": {"free_adsorbate": {"highest_filled": -8.68, "lowest_empty": -4.51}}}, "notes_on_the_results": {"doubts": ["It counts as whole, but has 1 Mo–O bond stretched by over 18%, and so has gone part of the way to a reaction."]}, "runs_below": "They are those on the slab with its adsorbate, and any that ran out of memory. The references' had like inputs, and are left out with their warnings. The first steps were stopped after six on purpose, which the DFT code can call a failure.", "run_times": ["relaxations with a learned potential, and not DFT (77 atoms): 27 s on one shared H100.", "search for poses with the learned potential PET-MAD-S 1.6.0 and D3 (77 atoms): 703 s on 16 vCPUs (AMD EPYC).", "r²SCAN+rVV10 first steps from several poses in the DFT code, 4 runs (77 atoms): 962 to 2,739 s each on 8 vCPUs (AMD EPYC, Intel Xeon).", "r²SCAN+rVV10 relaxation, 5 runs (77 atoms): 323 to 1,148 s each on 8 vCPUs (AMD EPYC).", "r²SCAN+rVV10 forces at displaced structures, for vibrations, in the DFT code (77 atoms): 8,573 s on 8 vCPUs (AMD EPYC).", "r²SCAN+rVV10 single point, 4 runs (77 atoms): 275 to 1,584 s each on 16 vCPUs (AMD EPYC).", "run in the DFT code that needed more memory, 3 runs: 167 to 581 s each on 8 vCPUs (AMD EPYC, Intel Xeon).", "rev-vdW-DF2 relaxation, 2 runs (77 atoms): 402 to 444 s each on 8 vCPUs (AMD EPYC).", "rev-vdW-DF2 single point, 2 runs (77 atoms): 78 to 82 s each on 16 vCPUs (AMD EPYC).", "vdW-DF2 relaxation, 2 runs (77 atoms): 586 to 668 s each on 16 vCPUs (AMD EPYC).", "vdW-DF2 single point, 2 runs (77 atoms): 115 to 117 s each on 16 vCPUs (AMD EPYC)."]}